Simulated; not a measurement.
{"formula": "BiGaO4", "space_group": "Cmmm", "property": "plasma frequency and Fermi velocity", "method": {"name": "r²SCAN", "program": "The DFT code and BoltzTraP2 26.3.1", "known_error": "In our tests on 28 metals, its plasma frequencies missed the measured ones by 13% in the median and were mostly too high, most of all in the magnets Fe and FeSn, at 1.7 and 2.6 times the measured."}, "caution": "Some of these results are doubtful; see the notes after them.", "values": {"plasma_frequency_eV": null, "rms_fermi_velocity_1e5_m_per_s": null, "resistivity_times_mean_free_path_1e-16_ohm_m2": null}, "structure": {"cell": {"a": 6.554, "b": 6.686, "c": 3.218}, "sites": [["Bi", "2a", 0, 0, 0], ["Ga", "2c", 0.5, 0, 0.5], ["O", "4g", 0.3156, 0, 0], ["O", "4j", 0, 0.2053, 0.5]], "relaxed_in": "r²SCAN", "starting_structure": "a calculated one from the Alexandria database"}, "ground_state": {"method": "r²SCAN", "program": "dft", "energy_above_hull_meV_per_atom": 80, "magnetic_order": "none"}, "notes_on_the_results": {"notes": ["The sums over the Fermi surface are at 300 K, without spin–orbit coupling. The plasma frequency is Drude's, unscreened. All electrons are taken to have one mean free path λ, which isn't calculated. Correlations that make electrons heavier are left out. The figures below failed a check, so they are only a guide, and aren't given as values.", "The plasma frequency is 0.39 eV along a, 0.35 along b and 0.34 along c, with a root mean square of 0.36. The root-mean-square velocity is 2.76 × 10⁵ m/s. On their own k-mesh, these sums have 0.008 states per eV and atom at the Fermi level.", "The resistivity times λ is 1200 × 10⁻¹⁶ Ω m² along a, 1500 along b and 1600 along c, with a harmonic mean of 1400. A product of over 999 isn't given as a value, since it is only rough, and the k-mesh's noise can make it far too low.", "With under 0.02 states per eV and atom at the Fermi level the sums are unsure, since the k-meshes may miss or misjudge such small pockets of carriers. The valence and conduction bands overlap by next to nothing, if at all, so the number of carriers depends strongly on the temperature.", "These figures fail our check of the slopes at some points, where the interpolated ones are about 7% too shallow.", "The remaining notes are on the crystal's structure and ground state.", "The ground state's bands, in r²SCAN, touch or overlap only slightly, and that functional can close a real gap."]}, "run_times": {"this_property": ["r²SCAN single point with band energies, 6 runs (6 atoms, 300 k-points): from 7 s (bands at 172 k-points) to 12 s (bands at 431 k-points) on 4 vCPUs (AMD EPYC), summing to 54 s.", "r²SCAN single point with band energies, 6 runs (6 atoms, 300 k-points): from 10 s (bands at 1,171 k-points) to 17 s (bands at 2,947 k-points) on 16 vCPUs (AMD EPYC), summing to 80 s.", "BoltzTraP2, band interpolation and Boltzmann transport, 3 runs (6 atoms, 2 bands): from 3 s (172 irreducible k-points) to 6 s (1,171 irreducible k-points) on 4 vCPUs (Intel Xeon), summing to 12 s.", "BoltzTraP2, band interpolation and Boltzmann transport, 2 runs (6 atoms, 2 bands): 29 s (3,165 irreducible k-points) and 3.7 min (8,841 irreducible k-points) on 32 vCPUs (AMD EPYC).", "Together these used 2.7 vCPU-hours."]}}